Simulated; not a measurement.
{"formula": "Sn", "space_group": "Pm-3m", "property": "Mössbauer parameters", "of": {"nucleus": "119Sn"}, "method": {"name": "r²SCAN", "program": "dft", "known_error": "In our tests its isomer shifts missed 27 measured ones by 0.12 mm/s on average, and its splittings were typically a quarter off, and too large for tin(II)."}, "notes": ["The parameters are for atoms at rest. Velocities are for the γ ray of 23.87 keV.", "The isomer shift is against CaSnO₃ or SnO₂, from the density at the nucleus by a straight line that is fitted to the measured shifts of 27 sites. How well it ranks similar crystals hasn't been tested.", "The values leave out spin–orbit coupling.", "The remaining notes are on the crystal's structure and ground state.", "r²SCAN puts grey tin, the reference for Sn, about 0.1 eV per atom too far below white tin, the metal (against the real difference in Mehl et al., arXiv:2010.07168). So a metal's formation energy can be about 0.1 eV too high for each Sn atom, as our fit to measured intermetallics also finds, with a wide scatter. That changes its energy above the hull only where elemental Sn is a competing phase."], "caution": "The crystal's structure or ground state is in some doubt; see the notes after the results.", "structure": {"cell": {"a": 3.056}, "sites": [["Sn", "1a", 0, 0, 0]], "relaxed_in": "r²SCAN", "starting_structure": "a calculated one from the Alexandria database"}, "values": {"sites": {"Sn": {"isomer_shift_mm_per_s": 2.44, "quadrupole_splitting_mm_per_s": 0}}}, "ground_state": {"method": "r²SCAN", "program": "dft", "energy_above_hull_meV_per_atom": 142, "magnetic_order": "none"}, "notes_on_the_results": {"notes": ["By Löwdin's projections, Sn's valence shell holds 1.52 s and 2.46 p electrons. These counts move charge from anions to cations, so they compare only between sites with like neighbours, and to about 0.03 electron. In a few test crystals an s electron was worth about +3.6 mm/s of shift, and a p electron −0.4.", "The remaining notes are on the crystal's structure and ground state.", "The crystal's relaxation began in space group Pa-3 with 8 atoms in the primitive cell, and ended within 0.03 Å of the higher symmetry of space group Pm-3m.", "Another structure of this formula, a measured one (COD 9008568) in space group Fd-3m, lies 142 meV per atom below the crystal."]}, "run_times": {"this_property": ["r²SCAN single point with electric field gradients, 2 runs (1 atom): 5 s (13,718 k-points) and 8 s (37,044 k-points) on 4 vCPUs (Intel Xeon).", "r²SCAN single point (1 atom, 6,750 k-points): 4 s on 4 vCPUs (Intel Xeon).", "Together these used 68 vCPU-seconds."]}}